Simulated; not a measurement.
{"formula": "Y8GeTe3S3", "space_group": "R-3m", "property": "Bader charges", "method": {"name": "r²SCAN+rVV10, with Bader's analysis of the density", "program": "our DFT code", "known_error": "In our tests on over 100 crystals, our DFT code's and VASP's mean charges of an element differed by 0.01 e in the median, and by about 0.3 e at most, in perchlorates, where our DFT code's match a calculation with all the electrons."}, "notes": ["Sites are numbered by element in the order of the structure's list, and are given only where an element's atoms differ by 0.05 e or more.", "A Bader charge is not an oxidation state: in a salt it's usually smaller, and in an alloy it also counts how the atoms share the space.", "Our own script averages the atoms' charges, and gives any maximum of the density on a bond between two like atoms of a non-metal or metalloid to those atoms.", "Electrons between the atoms, as in an electride, count as an atom's unless the density has a maximum there.", "The values leave out spin–orbit coupling."], "structure": {"cell": {"a": 8.092, "c": 20.75}, "sites": [["Y", "6c", 0, 0, 0.2653], ["Y", "18h", 0.1623, 0.8377, 0.594], ["Ge", "3a", 0, 0, 0], ["Te", "9d", 0.5, 0, 0.5], ["S", "9e", 0.5, 0, 0]], "relaxed_in": "r²SCAN+rVV10", "starting_structure": "a calculated one from the Alexandria database"}, "values": {"mean_charges_e": {"Y": 1.54, "Ge": -2.15, "Te": -1.53, "S": -1.85}, "charges_of_unlike_sites_e": {"Y1": 1.69, "Y2": 1.49}, "mean_basin_volumes_Å3": {"Y": 19.2, "Ge": 33.4, "Te": 40.1, "S": 28.3}}, "ground_state": {"method": "r²SCAN+rVV10", "program": "our DFT code", "energy_above_hull_meV_per_atom": 54, "magnetic_order": "none"}, "run_times": {"this_property": ["Our DFT code, r²SCAN+rVV10 single point with Bader charges (15 atoms, 6×6×6 k-mesh): 19 s on 16 vCPUs (AMD EPYC)."]}}